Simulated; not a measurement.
{"formula": "Cs2RuTe3O12", "space_group": "R-3m", "property": "refractive index and optical absorption", "method": {"name": "r²SCAN by independent particles, moved to HSE06's gap, without excitons, local fields, phonons or spin–orbit coupling", "program": "dft", "known_error": "We have no test on magnets, and in our tests on 54 other crystals with direct gaps over 1.2 eV, it missed the refractive index measured below the gap by 3% on average."}, "notes": ["Spin–orbit coupling, which is left out, may change the gap and this spectrum.", "The onsets share the error of HSE06's gap. In our one test on a magnet of a 4d or 5d metal HSE06's gap was about 2 eV wider than the measured one, and in 44 magnetic insulators of 3d metals it missed by 0.7 eV on average.", "The remaining notes are on the crystal's structure and ground state.", "The magnetic orders were compared without spin–orbit coupling, which is strong on Ru, and can change which is lowest.", "r²SCAN can choose the wrong magnetic order, or give one to a crystal that really has none."], "caution": "Some of these results are doubtful; see the notes after them.", "structure": {"cell": {"a": 7.27, "c": 17.356}, "sites": [["Cs", "6c", 0, 0, 0.3743], ["Ru", "3a", 0, 0, 0], ["Te", "9d", 0.5, 0, 0.5], ["O", "18h", 0.1296, 0.8704, 0.1897], ["O", "18h", 0.1333, 0.8667, 0.9399]], "relaxed_in": "r²SCAN", "starting_structure": "a guess, made by putting other elements into another crystal's structure, and relaxing or resizing it with learned potentials"}, "values": {"refractive_index_at_long_wavelengths": 2.13, "electronic_permittivity": 4.53, "refractive_index_at_589_nm": 2.33, "refractive_index_at_589_nm_by_polarisation": {"across c": 2.18, "along c": 2.61}, "birefringence_at_long_wavelengths": 0.219, "birefringence_at_589_nm": 0.426, "abbe_number": null, "onset_of_direct_absorption_at_1_per_μm_eV": 2.17, "onset_above_band_gap_eV": 0.04, "onset_of_direct_absorption_at_10_per_μm_eV": 2.9, "direct_absorption_at_589_nm_per_μm": 0, "efficiency_of_an_ideal_solar_cell_0.5_μm_thick_by_direct_absorption_percent": 12.7}, "ground_state": {"method": "r²SCAN", "program": "dft", "energy_above_hull_meV_per_atom": 0, "magnetic_order": "antiferromagnetic"}, "notes_on_the_results": {"notes": ["Every transition is moved up by 1.33 eV, which makes the least direct gap 2.15 eV, as in HSE06. That is also its band gap, to within 0.02 eV.", "The transition across r²SCAN's least direct gap is forbidden or nearly so: its Kane energy 2|p|²/m is under 0.01 eV. No transition at that point up to 3.0 eV higher has a mean Kane energy of 1 eV.", "The polarisations' onsets lie close together: their spread, from where one reaches 1 per μm to where all do, is 0.02 eV.", "Up to 9 eV, the mean ε₂, smoothed by 0.1 eV, has peaks of 0.30 at 2.3 eV, 5.8 at 3.0 eV, 2.8 at 4.0 eV and 2.8 at 5.6 eV.", "The mean index rises by 0.1581 from 656 to 486 nm, for an Abbe number of 8.4, which doesn't count, since the crystal absorbs at or near those wavelengths.", "Sunlight (AM1.5G) offers 11.9 mA/cm² above the band gap of 2.13 eV, of which a film 500 nm thick on a mirror, with no reflection at its front, absorbs 7.6. With only the radiative loss of a perfect absorber with that gap, a film's efficiency would be 12.7%. That is as uncertain as the absorption near the edge.", "The shift exceeds the gap that it corrects, so the strength of the absorption near the edge is uncertain. Where that absorption is strong, the index is uncertain too, even at long wavelengths. In a magnet one shift for all transitions is crude, and those within an ion's own shell, which colour many such crystals, are missing. If p, d or f levels of Te form a band edge, spin–orbit coupling mixes them, which can brighten a weak or forbidden transition, though not one that parity forbids.", "The remaining notes are on the crystal's structure and ground state.", "Without a U, the gap in r²SCAN of a compound with moments on an open d shell can be several times too narrow."]}, "run_times": {"this_property": ["HSE06 single point with band energies (36 atoms, 16 k-points, bands at 3 k-points, spin-polarised): 70 s on 32 vCPUs (Intel Xeon).", "r²SCAN single point with independent-particle optics (36 atoms, 98 k-points, 275 bands, k·p interpolation between the k-points, spin-polarised): 1.7 min on 16 vCPUs (Intel Xeon).", "r²SCAN single point with independent-particle optics (36 atoms, 98 k-points, 1 k-point for the optics, 57 empty bands, spin-polarised): 42 s on 16 vCPUs (Intel Xeon).", "Together these used 76 vCPU-minutes."]}}